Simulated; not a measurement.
{"formula": "Li2MoO4", "space_group": "R-3", "property": "relaxed structure and ground state", "method": {"name": "PBE+D3", "program": "dft", "in_general": "The crystal is relaxed with density functional theory in a plane-wave PAW code, using PBE+D3, with spin. That is PBE, a GGA functional, with the D3(BJ) correction for dispersion forces. DFT starts from a learned potential's guess (PET-MAD or PET-OMat) where that lies near the starting structure, and from the starting structure too where the guess goes far. A few collinear magnetic orders are tried wherever a moment survives, and the relaxation keeps the starting symmetry unless such an order lowers it. All this is at 0 K, for perfectly ordered crystals, without zero-point energy, spin–orbit coupling or a Hubbard U."}, "structure": {"cell": {"a": 14.311, "c": 9.553}, "sites": [["Li", "18f", 0.0191, 0.2117, 0.4144], ["Li", "18f", 0.0229, 0.2139, 0.0846], ["Mo", "18f", 0.0189, 0.2141, 0.7494], ["O", "18f", 0.0014, 0.3283, 0.7486], ["O", "18f", 0.0874, 0.2129, 0.5949], ["O", "18f", 0.0888, 0.2138, 0.9035], ["O", "18f", 0.0976, 0.2091, 0.25]], "relaxed_in": "PBE+D3", "starting_structure": "a measured one from the Crystallography Open Database", "before_relaxation": {"space_group": "R-3", "cell": {"a": 14.318, "c": 9.576}, "sites": [["Li", "18f", 0.0194, 0.2117, 0.4139], ["Li", "18f", 0.0242, 0.2136, 0.0851], ["Mo", "18f", 0.0193, 0.2151, 0.7494], ["O", "18f", 0.0019, 0.3283, 0.7487], ["O", "18f", 0.0875, 0.2138, 0.5965], ["O", "18f", 0.0889, 0.2145, 0.9019], ["O", "18f", 0.0996, 0.2098, 0.2502]]}}, "values": {"volume_Å3_per_atom": 13.45, "density_g_per_cm3": 3.07, "formation_energy_eV_per_atom": -2.199, "band_gap_eV": 4.38, "least_direct_gap_eV": 4.41, "magnetic_order": "none"}, "measured": ["Measured at 150 K: a = 14.318 Å and c = 9.576 Å (Yip et al., Dalton Transactions, 2009; COD 7024042). The relaxed volume is 0.3% smaller. In the measured cell, the relaxed fractional coordinates put every atom within 0.03 Å of its measured place."], "notes_on_the_results": {"notes": ["Relaxed Li₂MoO₄: space group R-3, 42 atoms in the primitive cell, 13.45 Å³ per atom, 3.07 g/cm³", "Neighbours: Li1 and Li2 have 4 O at 1.93 to 1.98 Å [LiO₄ tetrahedron, angles 101 to 116°]. Mo has 4 O (1 at 1.77 and 3 at 1.78 Å) [MoO₄ tetrahedron]. O1, O2, O3 and O4 have 1 Mo at 1.77 to 1.78 Å and 2 Li at 1.93 to 1.98 Å. The shortest Li–Li distance is 3.15 Å and Li–Mo 3.20 Å.", "Formation energy: −2.199 eV per atom, from bcc Li (space group Im-3m), bcc Mo (space group Im-3m) and O₂ molecules.", "Magnetism: no moments survive from a start with parallel spins.", "Band gap (PBE+D3): 4.38 eV, indirect, from Γ to a point near k = (0.93, 0.07, 0.07). The least direct gap is 4.41 eV, at a point near k = (0.27, −0.07, 0.13). Here k is in the reciprocal axes of the conventional cell."]}, "run_times": {"this_calculation": ["The learned potential PET-MAD, first guess at the structure, which DFT may not use (42 atoms): 11 s on 4 vCPUs (AMD EPYC).", "PBE+D3 single point, 2 runs (42 atoms): 8 s (3×3×3 k-mesh, spin-polarised) and 13 s (80 k-points) on 16 vCPUs.", "PBE+D3 relaxation (42 atoms, 3×3×3 k-mesh, 5 steps): 19 s on 16 vCPUs (Intel Xeon).", "PBE+D3 single point with band energies, 2 runs (42 atoms, 3×3×3 k-mesh): 18 s (bands at 51 k-points) and 28 s (bands at 48 k-points) on 16 vCPUs (Intel Xeon).", "s-dftd3, D3 dispersion energies at several volumes (42 atoms): 1 s on 4 vCPUs (AMD EPYC).", "Together these used 24 vCPU-minutes."]}}